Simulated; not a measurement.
{"formula": "Mg2Pb", "space_group": "Fm-3m", "property": "relaxed structure and ground state", "method": {"name": "rVV10", "program": "VASP 6.6.1", "in_general": "The crystal is relaxed with density functional theory in VASP, a plane-wave PAW code, using rVV10, a nonlocal van der Waals functional, with spin. DFT starts from a learned potential's guess (PET-MAD or PET-OMat) where that lies near the starting structure, and from the starting structure too where the guess goes far. A few collinear magnetic orders are tried wherever a moment survives, and the relaxation keeps the starting symmetry unless such an order lowers it. All this is at 0 K, for perfectly ordered crystals, without zero-point energy, spin–orbit coupling or a Hubbard U. VASP gives the energies, forces and stresses, and our own optimiser moves the atoms and the cell, with the stress corrected for the finite cutoff."}, "structure": {"cell": {"a": 6.952}, "sites": [["Mg", "8c", 0.25, 0.25, 0.25], ["Pb", "4a", 0, 0, 0]], "relaxed_in": "rVV10", "starting_structure": "a measured one from the Crystallography Open Database", "before_relaxation": {"space_group": "Fm-3m", "cell": {"a": 6.815}, "sites": [["Mg", "8c", 0.25, 0.25, 0.25], ["Pb", "4a", 0, 0, 0]]}}, "values": {"volume_Å3_per_atom": 28.0, "density_g_per_cm3": 5.06, "formation_energy_eV_per_atom": -0.032, "band_gap_eV": 0.0, "magnetic_order": "none"}, "measured": ["Measured at an unlisted temperature: a = 6.815 Å (Fässler and Kronseder, Zeitschrift für Kristallographie - New Crystal Structures 214, 438, 1999; COD 8101623). The relaxed volume is 6.2% larger."], "notes_on_the_results": {"notes": ["Relaxed Mg₂Pb: space group Fm-3m, 3 atoms in the primitive cell, 28.00 Å³ per atom, 5.06 g/cm³", "Neighbours: Mg has 4 Pb at 3.01 Å and 6 Mg at 3.48 Å. Pb has 8 Mg at 3.01 Å [cube].", "Formation energy: −0.032 eV per atom, from hcp Mg (space group P6_3/mmc) and fcc Pb (space group Fm-3m).", "Magnetism: no moments survive from a start with parallel spins.", "Band gap (rVV10): none, as the valence and conduction bands overlap, by at least 0.33 eV. The density of states at the Fermi level, averaged over about 0.1 eV, is 0.13 per eV per atom."]}, "run_times": {"this_calculation": ["VASP, rVV10 single point (3 atoms, 4×4×4 k-mesh, spin-polarised, light settings): 16 s on 16 vCPUs (AMD EPYC).", "The learned potential PET-OMat, finite-difference Hessian to precondition DFT's relaxation, 2 runs (3 atoms): 8 to 9 s each on 4 vCPUs (AMD EPYC).", "VASP, rVV10 relaxation, 2 runs (3 atoms, 3 steps): 40 s (6×6×6 k-mesh) and 94 s (11×11×11 k-mesh) on 16 vCPUs (AMD EPYC).", "VASP, rVV10 single point with band energies (3 atoms, 8×8×8 k-mesh, bands at 259 k-points): 54 s on 16 vCPUs (Intel Xeon).", "Together these used 56 vCPU-minutes."]}}